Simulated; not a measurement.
{"formula": "EuUI6", "space_group": "C2/c", "property": "magnetic ground state among collinear orders", "method": {"name": "r²SCAN+rVV10", "program": "dft", "known_error": "On compounds of Ce, Yb and the actinides in our tests, it told rightly whether a magnet has a net moment or is an antiferromagnet in 29 of 41, and gave moments to 30 of 43 that have no magnetic order."}, "notes": ["The moments are spins alone, and a site's is that within a sphere whose radius is about 0.4 of its atom's shortest bond.", "A label such as I1 counts that element's sites, in the structure's order.", "The values with spin–orbit coupling rest on a further run, with no atom moved and the spins started along c. All the others leave it out. A small change in an actinide's spin doesn't show that the coupling matters little.", "r²SCAN can make the volume of a compound of divalent Eu 5% too small.", "A partly filled 5f shell has several states in r²SCAN, and a calculation can end in one that is up to 0.1 eV per atom above the lowest, with another gap and another ranking of the magnetic orders.", "The moments on uranium are the spins alone, without the orbital moment, which opposes the spin and is usually as large or larger. The real moments on uranium, and their order, may be quite different, or they may vanish.", "The ground state's band edges weren't searched for again with spin–orbit coupling, so its gap with that may be too wide. The ground state's two gaps alone don't show whether spin–orbit coupling has inverted the bands."], "caution": "Some of these results are doubtful; see the notes after them.", "structure": {"cell": {"a": 7.745, "b": 13.294, "c": 14.244, "beta": 100.21}, "sites": [["Eu", "4e", 0, 0.0809, 0.25], ["U", "4e", 0, 0.4162, 0.25], ["I", "8f", 0.1148, 0.2564, 0.1217], ["I", "8f", 0.1169, 0.4221, 0.6249], ["I", "8f", 0.1384, 0.0842, 0.6214]], "relaxed_in": "r²SCAN+rVV10", "starting_structure": "a calculated one from the Open Quantum Materials Database"}, "values": {"magnetic_order": "ferromagnetic", "kind_of_order_is_decided_in_this_method": false, "net_moment_μB_per_formula_unit": 9.0, "magnetisation_T": 0.29, "site_moments_μB": {"Eu": 6.73, "U": 2.26, "I1": -0.05, "I2": -0.05}, "with_spin_orbit": {"sizes_of_spin_moments_μB": {"Eu": 6.72, "U": 2.13}, "net_spin_moment_μB_per_formula_unit": 8.88}, "without_it_on_the_same_k_points": {"sizes_of_spin_moments_μB": {"Eu": 6.73, "U": 2.26}, "net_spin_moment_μB_per_formula_unit": 9.0}}, "ground_state": {"method": "r²SCAN+rVV10", "program": "dft", "energy_above_hull_meV_per_atom": 0}, "notes_on_the_results": {"notes": ["By their coarse meshes of k-points, the list's energies can be several meV off.", "The magnetic order is undecided, since the lowest states are too close to rank with confidence. One of them has opposed spins and no net moment, and the values are for another.", "This is the lowest state found from 27 collinear starts. The list's distances and energies, per Eu or U atom, are from rougher runs with fewer k-points, on the structure relaxed from parallel spins. With the two compared states relaxed and with the full k-points, the best other state lies 1.5 meV per Eu or U atom higher. The list leaves out further states, from +5.5 up.", "r²SCAN puts europium's filled 4f states too high, so the real gap may be much wider than r²SCAN's. r²SCAN puts the filled 5f levels of uranium too high and the empty ones too low, so the real gap may be much wider than r²SCAN's, as it was by 1.5 to 2 eV in our tests of three dioxides."]}}